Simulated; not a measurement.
{"formula": "C24H30N2O6", "space_group": "P1", "property": "Bader charges", "method": {"name": "r²SCAN+rVV10, with Bader's analysis of the density", "program": "our DFT code", "known_error": "In our tests on over 100 crystals, our DFT code's and VASP's mean charges of an element differed by 0.01 e in the median, and by about 0.3 e at most, in perchlorates, where our DFT code's match a calculation with all the electrons."}, "notes": ["Sites are numbered by element in the order of the structure's list, and are given only where an element's atoms differ by 0.05 e or more.", "A Bader charge is not an oxidation state: in a salt it's usually smaller, and in an alloy it also counts how the atoms share the space.", "Our own script averages the atoms' charges, and gives any maximum of the density on a bond between two like atoms of a non-metal or metalloid to those atoms.", "The remaining notes are on the crystal's structure and ground state.", "In a crystal of molecules, the gap in r²SCAN+rVV10 was typically 35 to 45% narrower than by G₀W₀ in our tests."], "caution": "The crystal's structure or ground state is in some doubt; see the notes after the results.", "values": {"mean_charges_e": {"C": 0.3, "H": 0.08, "O": -1.2, "N": -1.28}, "charges_of_unlike_sites_e": {"C1": -0.04, "C2": 0.37, "C3": 0.58, "C4": 0.75, "C5": -0.02, "C6": -0.03, "C7": -0.04, "C8": 0.37, "C9": 0.06, "C10": 0.52, "C11": 1.55, "C12": -0.04, "C13": 0.44, "C14": -0.02, "C15": -0.04, "C16": 0.4, "C17": 0.44, "C18": 1.65, "C19": -0.03, "C20": 0.52, "C21": -0.03, "C22": -0.02, "C23": -0.03, "C24": -0.05, "H1": -0.01, "H2": 0.05, "H3": 0.06, "H4": 0.05, "H5": 0.03, "H6": 0.08, "H7": 0.02, "H8": 0.01, "H9": 0.47, "H10": 0.04, "H11": 0.05, "H12": 0.03, "H13": 0.06, "H14": 0.07, "H15": 0.04, "H16": 0.0, "H17": 0.0, "H18": 0.08, "H19": 0.1, "H20": 0.03, "H21": 0.09, "H22": 0.06, "H23": 0.02, "H24": 0.64, "H25": 0.07, "H26": 0.06, "H27": 0.06, "H28": 0.02, "H29": 0.12, "H30": 0.06, "O1": -1.17, "O2": -1.27, "O3": -1.23, "O4": -1.16, "O5": -1.15, "O6": -1.2}, "mean_basin_volumes_Å3": {"C": 9.2, "H": 6.4, "O": 16.1, "N": 14.5}}, "structure": {"cell": {"a": 5.743, "b": 8.495, "c": 11.726, "alpha": 81.37, "beta": 81.15, "gamma": 76.84}, "sites": [["C", "1a", 0, 0, 0], ["C", "1a", 0.0543, 0.3146, 0.5109], ["C", "1a", -0.0223, 0.0428, 0.3272], ["C", "1a", 0.0801, 0.763, 0.155], ["C", "1a", 0.0732, 0.0929, 0.8992], ["C", "1a", 0.1509, 0.7589, 0.6784], ["C", "1a", 0.1643, 0.8739, 0.0533], ["C", "1a", 0.1885, 0.9059, 0.2874], ["C", "1a", 0.3357, 0.6057, 0.6497], ["C", "1a", 0.3126, 0.0584, 0.8478], ["C", "1a", 0.3456, 0.8596, 0.385], ["C", "1a", 0.4043, 0.845, 0.0043], ["C", "1a", 0.4162, 0.2563, 0.1153], ["C", "1a", 0.4853, 0.5345, 0.7492], ["C", "1a", 0.4798, 0.9352, 0.9017], ["C", "1a", 0.4996, 0.6421, 0.5354], ["C", "1a", 0.5911, 0.0911, 0.6786], ["C", "1a", 0.6667, 0.4847, 0.5032], ["C", "1a", 0.6852, 0.4555, 0.1838], ["C", "1a", 0.7095, 0.4214, 0.0689], ["C", "1a", 0.8112, 0.5634, 0.2107], ["C", "1a", 0.867, 0.4919, -0.0162], ["C", "1a", 0.9618, 0.6397, 0.1261], ["C", "1a", 0.9886, 0.6006, 0.0121], ["H", "1a", 0.0246, 0.7294, 0.7542], ["H", "1a", 0.0484, 0.8132, 0.6061], ["H", "1a", 0.1056, 0.6574, 0.9451], ["H", "1a", 0.1641, 0.3371, 0.4282], ["H", "1a", 0.0497, 0.1521, 0.3249], ["H", "1a", 0.1673, 0.2843, 0.5806], ["H", "1a", 0.2396, 0.5149, 0.6339], ["H", "1a", 0.2389, 0.8505, 0.6995], ["H", "1a", 0.2643, 0.639, 0.4117], ["H", "1a", 0.2972, 0.9593, 0.2128], ["H", "1a", 0.2772, 0.3515, 0.1532], ["H", "1a", 0.3704, 0.5022, 0.8283], ["H", "1a", 0.3343, 0.1877, 0.0671], ["H", "1a", 0.534, 0.7484, 0.0452], ["H", "1a", 0.5056, 0.1752, 0.1846], ["H", "1a", 0.5818, 0.6233, 0.7677], ["H", "1a", 0.6174, 0.424, 0.7303], ["H", "1a", 0.6044, 0.7302, 0.5461], ["H", "1a", 0.5876, 0.1637, 0.5942], ["H", "1a", 0.6125, 0.9629, 0.6675], ["H", "1a", 0.5681, 0.4015, 0.2521], ["H", "1a", 0.667, 0.9079, 0.8648], ["H", "1a", 0.7425, 0.1053, 0.7199], ["H", "1a", 0.7149, 0.978, 0.436], ["H", "1a", 0.7893, 0.5941, 0.2984], ["H", "1a", 0.8118, 0.024, 0.0362], ["H", "1a", 0.8862, 0.4633, 0.8954], ["H", "1a", 0.846, 0.0683, 0.265], ["H", "1a", 0.9587, 0.2187, 0.5084], ["H", "1a", 0.9451, 0.1902, 0.8577], ["O", "1a", 0.3657, 0.148, 0.7453], ["O", "1a", 0.4444, 0.9626, 0.41], ["O", "1a", 0.601, 0.3877, 0.4561], ["O", "1a", 0.5857, 0.3252, 0.032], ["O", "1a", 0.8855, 0.4653, 0.5345], ["O", "1a", 0.8728, 0.0004, 0.4408], ["N", "1a", 0.0986, 0.7717, 0.2614], ["N", "1a", 0.3609, 0.7086, 0.4397]], "relaxed_in": "r²SCAN+rVV10", "starting_structure": "a measured one from the Crystallography Open Database"}, "ground_state": {"method": "r²SCAN+rVV10", "program": "our DFT code", "energy_above_hull_meV_per_atom": 188, "magnetic_order": "none"}, "notes_on_the_results": {"notes": ["The remaining notes are on the crystal's structure and ground state.", "The crystal's relaxation moved far from the starting structure.", "Its volume ends 7% smaller than in the measured structure from which it began. The calculation leaves out thermal and zero-point expansion."]}, "run_times": {"this_property": ["Our DFT code, r²SCAN+rVV10 single point with Bader charges (62 atoms, 84 k-points): 74 s on 16 vCPUs (Intel Xeon)."]}}